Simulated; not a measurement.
{"material": "A free film of monoclinic (P2₁/c) HfO2 with (-111) faces, 6 layers of cations thick, at its crystal's own lattice, bare, doped with 1 × (1 Y for Hf and 1 interstitial H) in the cell", "series": ["A free film of monoclinic (P2₁/c) HfO2 with (-111) faces, 6 layers of cations thick, at its crystal's own lattice, bare, doped with 1 × (a dopant's neutral group) in the cell. What changes is the dopant.", "A free film of a compound in the phase monoclinic (P2₁/c) with (-111) faces, 6 layers of cations thick, at its crystal's own lattice, bare, doped with 1 × (1 Y for the host's cation and 1 interstitial H) in the cell. What changes is the compound.", "A free film of HfO2, 6 layers of cations thick, with 4 in each, at its crystal's own lattice, doped with 1 × (1 Y for Hf and 1 interstitial H) in the cell. What changes is the phase and its face."], "method": "Plane-wave PAW DFT in VASP 6.6.1, with static nuclei and a 600 eV cutoff, on a neutral periodic film of Hf23YO48H with 14 Å of vacuum and a dipole correction. It was cut from the crystal's r²SCAN+rVV10 structure (indexed on a cell of 5.087, 5.183 and 5.249 Å at 90.0°, 99.3° and 90.0°), with a face of 6.693 × 7.262 Å at 63.7°. Energies are on a 1×2 k-mesh that is shifted off Γ. Levels are on a 2×2 one with Γ, which can miss a band's edge, and so are HSE06's energies, as differences from r²SCAN+rVV10's. One-shot HSE06 is HSE06's energy and levels on r²SCAN+rVV10's orbitals, without self-consistency. There is no vibrational energy, substrate or electrode. The cell has 24 cation sites, 4 in each layer, so the dopants aren't dilute. At each depth the learned potential PET-MAD, with an electrostatic term of ours, searched their sites and surroundings, from the undoped film's r²SCAN+rVV10 structure. The dopants stay in the named layers of cations, or for an anion beside them, and anything that only balances their charge may lie about a layer further. The middle is only 2 layers under a face's, so it isn't the bulk. It is both central layers, which dopants may share, so the sign of the vacuum's step there can depend on which the search took. r²SCAN+rVV10 relaxed the lowest few, with every atom free and steps from PET-MAD, and the other functionals' values are single points on the lowest that keeps the phase, or failing that the lowest. For the solution energy the undoped film takes up 1 cation of bixbyite Y2O3 and 0.5 H2O and gives off 1 cation of monoclinic HfO2, with molecules as free ones at 0 K. By our own mark, a doped film keeps its phase if the bonds of the half of its cations that lie furthest from the dopants are, as vectors, within 0.16 Å of the undoped film's on average.", "known_errors": ["r²SCAN+rVV10's segregation energies, against 4 estimated from annealed surfaces (Y in ZrO2 and Al2O3, Ca in MgO and Mg in Al2O3): 143% off on average (our mark is 50%), and 3 are too large in size; 4 of 4 have the right sign. This missed our marks. Their trends across dopants, and the solution energies, are unchecked.", "The crystals' ionisation energies in HSE06, one-shot or self-consistent, against 9 from photoemission on oxides and GaN: 7% off on average (our mark is 10%), and 3 are too large in size; the changes between them are 71% off (mark 50%), and 24 of 27 go the right way. This missed our marks.", "A search with twice the effort, from another seed, found a lower form, by over 0.05 eV a cell, in 3 of 35 of the dopants' depths that keep their phase. The largest gain was 1.05 eV a cell, or 70% of their mean solution energy.", "In PBEsol, Quantum ESPRESSO's energies for each area differ from VASP's by 1.1% on average, in 82 of our bare films.", "On average over the 348 of our bare HfO2 films that had both, one-shot HSE06 differs from self-consistent HSE06 by 0.3% in the energy for each area, +0.05 eV (+0.6%) in the ionisation energy and +0.13 eV (+2.5%) in the gap.", "Another code, our DFT code, with its own PAW files, puts the polar, antipolar and tetragonal crystals' r²SCAN+rVV10 energies over the monoclinic's within 2.1 meV per cation of VASP's, and within 3.5%.", "A dopant's own empty level may be further off. One-shot gaps are wider than self-consistent ones by 10% in TiO2, 32% in CeO2, and within 5% of them in our other compounds that had both.", "A doped film often has several nearly tied forms, and which is lowest can change the vacuum's step by 1 eV, or as much as its whole size."], "thickness_at_the_crystal's_density_nm": 1.88, "segregation_energy_eV_per_Y": {"about": "The film's energy with the dopants there, over that with them in its middle.", "in the top layer": {"r²SCAN+rVV10": -1.96, "r²SCAN": -1.943, "PBEsol": -1.73, "LDA": -1.714, "one-shot HSE06": -1.943, "methods_agree_on_the_sign": "yes"}, "in the second layer": {"r²SCAN+rVV10": 0.018, "r²SCAN": 0.03, "PBEsol": 0.02, "LDA": 0.003, "one-shot HSE06": 0.034, "methods_agree_on_the_sign": "too close to tell"}}, "about_the_edges": "Against the vacuum beside each face. The film's own edges are its last filled and first empty levels, wherever in the film they lie.", "the_undoped_film's_own_edges_eV": {"r²SCAN+rVV10": {"top": {"ionisation_energy": 6.85, "electron_affinity": 2.66}, "bottom": {"ionisation_energy": 6.85, "electron_affinity": 2.66}, "gap": 4.19}, "one-shot HSE06": {"top": {"ionisation_energy": 7.6, "electron_affinity": 2.2}, "bottom": {"ionisation_energy": 7.6, "electron_affinity": 2.19}, "gap": 5.4}}, "about_the_sites": "Coordinations are Hoppe's effective ones, with their weighted bond lengths, and charges are Bader's.", "with_the_dopants": {"in the top layer": {"search": "PET-MAD relaxed 651 starts, of which 0 left the phase, and r²SCAN+rVV10 relaxed 3. Of PET-MAD's starts, 1 came from the forms that like dopants or hosts take. The others ended +0.03 and +0.13 eV from this one.", "r²SCAN+rVV10_change_in_the_bonds_far_from_them_A": 0.0, "that_change_in_each_layer_from_the_top_A": [0.21, 0.05, 0.01, 0.0, 0.0, 0.0], "solution_energy_eV_per_Y": {"r²SCAN+rVV10": -1.846, "r²SCAN": -1.725, "PBEsol": -1.605, "LDA": -1.871, "one-shot HSE06": -1.62, "methods_agree_on_the_sign": "yes"}, "change_from_the_undoped_film_in_the_top's_vacuum_over_the_bottom's_eV": {"r²SCAN+rVV10": -0.99, "r²SCAN": -0.99, "PBEsol": -0.97, "LDA": -0.98}, "the_film's_own_edges_eV": {"r²SCAN+rVV10": {"top": {"ionisation_energy": 5.86, "electron_affinity": 1.67}, "bottom": {"ionisation_energy": 6.85, "electron_affinity": 2.66}, "gap": 4.18}, "one-shot HSE06": {"top": {"ionisation_energy": 6.61, "electron_affinity": 1.21}, "bottom": {"ionisation_energy": 7.6, "electron_affinity": 2.2}, "gap": 5.4}}, "r²SCAN+rVV10_sites": [{"what": "Y", "depth_under_the_top_layer_A": -0.23, "coordination": 5.8, "bond_A": 2.272, "bader_charge_e": 2.24}, {"what": "H", "depth_under_the_top_layer_A": -1.93, "distances_to_those_before_A": [3.42]}]}, "in the second layer": {"search": "PET-MAD relaxed 648 starts, of which 0 left the phase, and r²SCAN+rVV10 relaxed 3. Of PET-MAD's starts, 2 came from the forms that like dopants or hosts take. The others ended +0.00 and +0.08 eV from this one.", "r²SCAN+rVV10_change_in_the_bonds_far_from_them_A": 0.01, "that_change_in_each_layer_from_the_top_A": [0.05, 0.13, 0.08, 0.03, 0.01, 0.0], "solution_energy_eV_per_Y": {"r²SCAN+rVV10": 0.132, "r²SCAN": 0.248, "PBEsol": 0.145, "LDA": -0.154, "one-shot HSE06": 0.357, "methods_agree_on_the_sign": "no"}, "change_from_the_undoped_film_in_the_top's_vacuum_over_the_bottom's_eV": {"r²SCAN+rVV10": 0.06, "r²SCAN": 0.06, "PBEsol": 0.06, "LDA": 0.06}, "the_film's_own_edges_eV": {"r²SCAN+rVV10": {"top": {"ionisation_energy": 6.75, "electron_affinity": 2.66}, "bottom": {"ionisation_energy": 6.69, "electron_affinity": 2.6}, "gap": 4.09}, "one-shot HSE06": {"top": {"ionisation_energy": 7.51, "electron_affinity": 2.19}, "bottom": {"ionisation_energy": 7.45, "electron_affinity": 2.13}, "gap": 5.31}}, "r²SCAN+rVV10_sites": [{"what": "Y", "depth_under_the_top_layer_A": 3.52, "coordination": 6.8, "bond_A": 2.247, "bader_charge_e": 2.24}, {"what": "H", "depth_under_the_top_layer_A": 4.47, "distances_to_those_before_A": [2.69]}]}, "in the middle": {"search": "PET-MAD relaxed 580 starts, of which 0 left the phase, and r²SCAN+rVV10 relaxed 3. Of PET-MAD's starts, 5 came from the forms that like dopants or hosts take. The others ended +0.05 and +0.07 eV from this one.", "r²SCAN+rVV10_change_in_the_bonds_far_from_them_A": 0.01, "that_change_in_each_layer_from_the_top_A": [0.0, 0.01, 0.04, 0.13, 0.07, 0.03], "solution_energy_eV_per_Y": {"r²SCAN+rVV10": 0.113, "r²SCAN": 0.218, "PBEsol": 0.125, "LDA": -0.157, "one-shot HSE06": 0.323, "methods_agree_on_the_sign": "no"}, "change_from_the_undoped_film_in_the_top's_vacuum_over_the_bottom's_eV": {"r²SCAN+rVV10": 0.13, "r²SCAN": 0.13, "PBEsol": 0.13, "LDA": 0.13}, "the_film's_own_edges_eV": {"r²SCAN+rVV10": {"top": {"ionisation_energy": 6.84, "electron_affinity": 2.66}, "bottom": {"ionisation_energy": 6.7, "electron_affinity": 2.52}, "gap": 4.18}, "one-shot HSE06": {"top": {"ionisation_energy": 7.59, "electron_affinity": 2.2}, "bottom": {"ionisation_energy": 7.46, "electron_affinity": 2.06}, "gap": 5.4}}, "r²SCAN+rVV10_sites": [{"what": "Y", "depth_under_the_top_layer_A": 9.78, "coordination": 6.7, "bond_A": 2.247, "bader_charge_e": 2.23}, {"what": "H", "depth_under_the_top_layer_A": 10.79, "distances_to_those_before_A": [2.69]}]}}, "r²SCAN+rVV10_structure_with_the_dopants_in_the_top_layer": {"cell_A": [[6.693, 0.0, 0.0], [3.221, 6.509, 0.0], [0.0, 0.0, 32.9]], "fractional_positions": {"H": "0.5663 0.7360 0.7873", "O": "0.4748 0.8462 0.7695; 0.8656 0.9519 0.7546; 0.3466 0.5115 0.7539; 0.1074 0.1440 0.7384; 0.8340 0.5352 0.7376; 0.4926 0.1600 0.7078; 0.0499 0.6952 0.6979; 0.4211 0.7959 0.6916; 0.7915 0.2311 0.6701; 0.1483 0.3469 0.6595; 0.7068 0.8673 0.6527; 0.3904 0.5153 0.6374; 0.1157 0.8932 0.6259; 0.7978 0.5400 0.6120; 0.3561 0.0654 0.6066; 0.7165 0.1828 0.5947; 0.0974 0.5896 0.5735; 0.4543 0.7133 0.5631; 0.0130 0.2384 0.5565; 0.6959 0.8854 0.5437; 0.4191 0.2604 0.5298; 0.1020 0.9075 0.5168; 0.6608 0.4321 0.5102; 0.0160 0.5579 0.4987; 0.4037 0.9548 0.4791; 0.7594 0.0799 0.4675; 0.3184 0.6052 0.4609; 0.0007 0.2524 0.4482; 0.7236 0.6266 0.4340; 0.4068 0.2741 0.4216; 0.9653 0.7989 0.4149; 0.3216 0.9248 0.4036; 0.7051 0.3247 0.3832; 0.0664 0.4453 0.3722; 0.6220 0.9739 0.3656; 0.3079 0.6179 0.3532; 0.0289 0.9959 0.3391; 0.7153 0.6424 0.3260; 0.2696 0.1685 0.3189; 0.6278 0.2811 0.3074; 0.0194 0.6893 0.2885; 0.3705 0.8205 0.2780; 0.9246 0.3464 0.2716; 0.6014 0.9902 0.2487; 0.3337 0.3526 0.2400; 0.0337 0.0188 0.2296; 0.5672 0.5327 0.2260; 0.9459 0.6635 0.2127", "Hf": "0.2046 0.8284 0.7374; 0.1695 0.3835 0.7226; 0.7006 0.8340 0.7185; 0.5179 0.2044 0.6435; 0.0359 0.6548 0.6338; 0.4697 0.7559 0.6297; 0.9922 0.2047 0.6220; 0.8158 0.5737 0.5469; 0.3411 0.0216 0.5396; 0.7745 0.1237 0.5339; 0.2994 0.5723 0.5259; 0.1216 0.9407 0.4515; 0.6460 0.3878 0.4439; 0.0785 0.4915 0.4386; 0.6032 0.9381 0.4307; 0.4254 0.3076 0.3568; 0.9505 0.7567 0.3486; 0.3879 0.8535 0.3425; 0.9060 0.3099 0.3354; 0.2485 0.1251 0.2567; 0.7386 0.6745 0.2562; 0.6877 0.2340 0.2479; 0.2017 0.6771 0.2397", "Y": "0.7265 0.2845 0.7355"}}, "run_times": ["a crystal's r²SCAN+rVV10 relaxation in VASP, with steps from PET-MAD (12 atoms): 473 s on 16 vCPUs (AMD EPYC).", "a search of the faces with the learned potential PET-MAD, 2 runs (72 atoms): 205 to 261 s each on 16 vCPUs (AMD EPYC).", "a film's r²SCAN+rVV10 relaxation in VASP, with steps from PET-MAD, 11 runs (72 to 73 atoms): 883 to 2,341 s each on 16 vCPUs (AMD EPYC, Intel Xeon).", "a search of the dopants' sites with the learned potential PET-MAD, 12 runs (73 atoms): 200 to 490 s each on 32 vCPUs (AMD EPYC, Intel Xeon).", "a search of the dopants' sites with the learned potential PET-MAD, 4 runs (73 atoms): 34 to 132 s each on 8 vCPUs (AMD EPYC).", "a film's single points in VASP, in r²SCAN+rVV10, r²SCAN, PBEsol and the LDA, with Bader's charges by critic2, 4 runs (72 to 73 atoms): 1,076 to 1,652 s each on 16 vCPUs (AMD EPYC, Intel Xeon).", "a film's one-shot HSE06 single point in VASP, after one in r²SCAN+rVV10, 4 runs (72 to 73 atoms): 995 to 1,304 s each on 32 vCPUs (AMD EPYC, Intel Xeon).", "a crystal's single points in VASP, in r²SCAN+rVV10, r²SCAN, PBEsol and the LDA, with Bader's charges by critic2 (12 atoms): 213 s on 8 vCPUs (AMD EPYC).", "a crystal's one-shot HSE06 single point in VASP, after one in r²SCAN+rVV10, 2 runs (12 atoms): 135 to 283 s each on 8 vCPUs (AMD EPYC).", "a crystal's r²SCAN+rVV10 relaxation in VASP, with steps from PET-MAD (40 atoms): 1,171 s on 32 vCPUs (AMD EPYC).", "a crystal's single points in VASP, in r²SCAN+rVV10, r²SCAN, PBEsol and the LDA, with Bader's charges by critic2 (40 atoms): 1,337 s on 32 vCPUs (AMD EPYC).", "a crystal's one-shot HSE06 single point in VASP, after one in r²SCAN+rVV10 (40 atoms): 751 s on 16 vCPUs (AMD EPYC).", "a crystal's single points in VASP, in r²SCAN+rVV10, r²SCAN, PBEsol and the LDA, with Bader's charges by critic2 (12 atoms): 176 s on 16 vCPUs (AMD EPYC).", "a molecule's r²SCAN+rVV10 relaxation in VASP, and its single points in the other functionals (3 atoms): 457 s on 16 vCPUs (AMD EPYC)."]}